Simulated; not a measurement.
{"formula": "Cs2BaCdI6", "space_group": "Fm-3m", "property": "relaxed structure and formation energy", "method": {"name": "r²SCAN+rVV10", "program": "our DFT code"}, "notes": ["A learned potential took the relaxation's first steps, and DFT finished it. No distortion of lower symmetry was looked for, except any that an order of spins or orbitals brings, so the crystal may be unstable against one.", "The values with spin–orbit coupling rest on a further run, with no atom moved. All the others leave it out. In our tests on six compounds, our DFT code and VASP differed by 0.01 eV per atom on average in the coupling's effect on the formation energy.", "The hull is built from a list of measured and predicted phases of these elements, in the same method. Most of those were relaxed by a learned potential and then loosely by DFT, which in a few left the potential's cell as it was.", "The formation energy is relative to bcc Cs, bcc Ba, hcp Cd and solid I₂.", "Our list of phases has no other structure of this formula, so none was compared.", "The gap of a halide in r²SCAN+rVV10 is typically 25 to 35% too narrow, by our tests.", "With spin–orbit coupling a gap in r²SCAN+rVV10 is usually too narrow, so it needn't be nearer the real one than the gap without."], "values": {"formation_energy_eV_per_atom": -1.492, "energy_above_hull_meV_per_atom": 86, "cohesive_energy_eV_per_atom": 2.88, "band_gap_eV": 2.95, "gap_is_direct": true, "least_direct_gap_eV": 2.95, "density_g_per_cm3": 4.32, "volume_Å3_per_atom": 49.03, "magnetic_order": "none", "formation_energy_with_spin_orbit_eV_per_atom": -1.478, "band_gap_with_spin_orbit_eV": 2.74, "least_direct_gap_with_spin_orbit_eV": 2.74, "dimensions_of_bonding": 3, "is_polar": false, "nearest_neighbours_Å": {"Cd–I": 2.95, "Ba–I": 3.31, "Cs–I": 4.43}, "neighbours": {"Cs": "12 I at 4.43 Å [CsI₁₂ cuboctahedron]", "Ba": "6 I at 3.31 Å [BaI₆ octahedron]", "Cd": "6 I at 2.95 Å [CdI₆ octahedron]", "I": "1 Cd at 2.95 Å, 1 Ba at 3.31 Å and 4 Cs at 4.43 Å"}, "lowest_mixture_of_other_formulas": [{"formula": "Cs2CdI4", "space_group": "P2_1/m", "share_of_atoms": 0.525, "formation_energy_eV_per_atom": -1.352, "structure_is_from": "the Materials Project"}, {"formula": "CsBa2I5", "space_group": "P2_1/c", "share_of_atoms": 0.4, "formation_energy_eV_per_atom": -2.039, "structure_is_by_analogy": true}, {"formula": "CdI2", "space_group": "P6_3mc", "share_of_atoms": 0.075, "formation_energy_eV_per_atom": -0.71, "structure_is_from": "the Materials Project"}], "energy_above_that_mixture_meV_per_atom": 86}, "structure": {"cell": {"a": 12.518}, "sites": [["Cs", "8c", 0.25, 0.25, 0.25], ["Ba", "4a", 0, 0, 0], ["Cd", "4b", 0.5, 0.5, 0.5], ["I", "24e", 0.2644, 0, 0]], "relaxed_in": "r²SCAN+rVV10", "before_relaxation": {"source": "a calculated one from the Alexandria database", "space_group": "Fm-3m", "cell": {"a": 12.768}, "sites": [["Cs", "8c", 0.25, 0.25, 0.25], ["Ba", "4a", 0, 0, 0], ["Cd", "4b", 0.5, 0.5, 0.5], ["I", "24e", 0.2645, 0, 0]]}}, "notes_on_the_results": {"notes": ["Through its 6 I, Ba shares corners with 6 Cd. Through its 6 I, Cd shares corners with 6 Ba. That count leaves out Cs.", "No moments survive from a start with parallel spins.", "The band gap is direct, at Γ."], "on_the_method": {"known_error": "On compounds with a large volume per atom in our tests, it missed measured formation enthalpies by 0.06 eV per atom and volumes by 1.7% on average. Its competing phases and elements may have used any of our builds. Put on one zero, their energies agreed within 0.13 meV per atom in nine of ten, but about one magnetic run in fifty ended in another state."}}, "run_times": {"relaxation_and_ground_state": ["The learned potential PET-MAD, first guess at the structure, which DFT may not use (10 atoms): 11 s on 4 vCPUs (AMD EPYC).", "Our DFT code, r²SCAN+rVV10 single point, 2 runs (10 atoms): 5 s (16 k-points) and 8 s (3×3×3 k-mesh, spin-polarised) on 4 vCPUs (AMD EPYC).", "Our DFT code, r²SCAN+rVV10 relaxation (10 atoms, 3×3×3 k-mesh, 5 steps): 9 s on 4 vCPUs (AMD EPYC).", "Our DFT code, r²SCAN+rVV10 relaxation (10 atoms, 5×5×5 k-mesh, 2 steps): 5 s on 16 vCPUs (AMD EPYC).", "Our DFT code, r²SCAN+rVV10 single point with band energies, 2 runs (10 atoms, 3×3×3 k-mesh): 6 s (bands at 2 k-points) and 9 s (bands at 22 k-points) on 4 vCPUs (AMD EPYC).", "Our DFT code, r²SCAN+rVV10+SOC single point with band energies, 2 runs (10 atoms, 16 k-points): 5 s (with a search for the band edges over many further k-points) and 6 s (bands at 7 k-points) on 16 vCPUs (AMD EPYC).", "Together these used 7.5 vCPU-minutes."]}}